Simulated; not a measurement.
{"formula": "Ba3SnGe2O8", "space_group": "P-3m1", "property": "refractive index and optical absorption", "method": {"name": "r²SCAN by independent particles, moved to HSE06's gap, without excitons, local fields, phonons or spin–orbit coupling", "program": "dft", "known_error": "In our tests on 54 crystals with direct gaps over 1.2 eV, it missed the refractive index measured below the gap by 3% on average, while Abbe numbers were about a quarter too high, and absorption near the edge was often only half the measured."}, "notes": ["The onsets share the error of HSE06's gap. In our tests on 31 oxides and halides of Zn, Cd, Ga, In, Ge, Sn or Sb, HSE06's gap was nearly always narrower than the measured one, by 0.55 eV on average.", "Coordinates of k are in the reciprocal axes of the conventional cell.", "The remaining notes are on the crystal's structure and ground state.", "The gap in r²SCAN is typically 20 to 30% too narrow, by our tests.", "With spin–orbit coupling a gap in r²SCAN is usually too narrow, so it needn't be nearer the real one than the gap without."], "structure": {"cell": {"a": 5.957, "c": 7.64}, "sites": [["Ba", "1a", 0, 0, 0], ["Ba", "2d", "1/3", "2/3", 0.3379], ["Sn", "1b", 0, 0, 0.5], ["Ge", "2d", "1/3", "2/3", 0.7967], ["O", "2d", "1/3", "2/3", 0.0225], ["O", "6i", 0.1753, 0.8247, 0.7051]], "relaxed_in": "r²SCAN", "starting_structure": "a calculated one from the Alexandria database"}, "values": {"refractive_index_at_long_wavelengths": 2.0, "electronic_permittivity": 4.0, "refractive_index_at_589_nm": 2.07, "refractive_index_at_589_nm_by_polarisation": {"across c": 2.05, "along c": 2.11}, "birefringence_at_long_wavelengths": 0.065, "birefringence_at_589_nm": 0.054, "abbe_number": 18, "onset_of_direct_absorption_at_1_per_μm_eV": 3.96, "onset_above_band_gap_eV": 0.49, "onset_of_direct_absorption_at_10_per_μm_eV": 3.96, "direct_absorption_at_589_nm_per_μm": 0, "efficiency_of_an_ideal_solar_cell_0.5_μm_thick_by_direct_absorption_percent": 0.0}, "ground_state": {"method": "r²SCAN", "program": "dft", "energy_above_hull_meV_per_atom": 122, "magnetic_order": "none"}, "notes_on_the_results": {"notes": ["Every transition is moved up by 0.64 eV, which makes the least direct gap 3.96 eV, as in HSE06. The band gap in HSE06 is 3.47 eV, and without phonons nothing is absorbed between the two.", "The transition across r²SCAN's least direct gap, at a point near k = (0.43, 0, 0.17), is allowed: its Kane energy 2|p|²/m is 1.48 eV, as a mean over polarisations (2.1 across c and 0.21 along c).", "Up to 11 eV, the mean ε₂, smoothed by 0.1 eV, has peaks of 5.0 at 4.1 eV, 3.9 at 6.7 eV and 3.8 at 8.6 eV.", "Spin–orbit coupling, which is left out, narrows the band gap by 0.13 eV, but hardly changes the least direct one."]}, "run_times": {"this_property": ["HSE06 single point with band energies (14 atoms, 36 k-points, bands at 4 k-points): 22 s on 16 vCPUs (AMD EPYC).", "r²SCAN single point with independent-particle optics (14 atoms, 100 k-points, 123 bands, k·p interpolation between the k-points): 24 s on 4 vCPUs (AMD EPYC).", "r²SCAN single point with independent-particle optics (14 atoms, 100 k-points, 1 k-point for the optics, 39 empty bands): 15 s on 4 vCPUs (AMD EPYC).", "Together these used 8.5 vCPU-minutes."]}}